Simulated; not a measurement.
{"formula": "YbOCl", "space_group": "R-3m", "property": "vacancy", "of": {"defect": "Cl vacancy", "charge": 0}, "method": {"name": "r²SCAN+rVV10 supercell, relaxed in a fixed cell", "program": "dft", "known_error": "In 25 pure metals the vacancy's energy was 0.3 eV from the measured one on average and up to 1.1 eV off, and five vacancies other than O's in compounds with a gap were 0.2 to 1.1 eV too low; no alloy or metallic compound was checked, and of magnetic compounds only two oxides, whose O vacancies were 0.3 and 0.9 eV too high."}, "notes": ["It is in a ferromagnetic supercell of 72 atoms that repeats every 11.1 Å.", "Without a U, a semilocal functional misjudges the 4f shell of Yb. So a vacancy that changes the number of 4f electrons may be 1 eV or more off, and in an oxide one that adds to them is probably too cheap.", "In the compound the chemical potential of Cl is at most its element's, and wherever it is lower, the vacancy costs less by as much.", "This functional tends to spread electrons that may really be localised, with a distortion and a deep level, and no starting structure was made to localise a single one.", "Only the neutral defect was calculated, though in a crystal with a gap a charged one may cost less.", "The values leave out spin–orbit coupling.", "The remaining notes are on the crystal's structure and ground state.", "r²SCAN binds trivalent Yb too weakly, by about 0.6 eV for each Yb atom beyond its usual error, and divalent YbCl₂ by 0.4, in our tests against measurement. It also puts Yb's filled 4f levels too high, which narrows the gap of a compound of divalent Yb or closes it.", "Beside the open 4f shell of trivalent Ce, Eu or Yb, the gap in r²SCAN+rVV10 usually opens at the 4f levels, and was 4 to 8 times too narrow in our tests on five oxides.", "r²SCAN+rVV10 can choose the wrong magnetic order, or give one to a crystal that really has none."], "caution": "The crystal's structure or ground state is in some doubt; see the notes after the results.", "structure": {"cell": {"a": 3.71, "c": 27.546}, "sites": [["Yb", "6c", 0, 0, 0.1157], ["O", "6c", 0, 0, 0.1968], ["Cl", "6c", 0, 0, 0.3872]], "relaxed_in": "r²SCAN+rVV10", "starting_structure": "a calculated one from the Materials Project"}, "values": {"formation_energy_with_its_atom_put_in_its_element_eV": 2.16, "the_same_with_no_atom_moved_eV": 2.62, "element_as": "Cl₂ molecules", "change_of_net_moment_muB": -1.0}, "ground_state": {"method": "r²SCAN+rVV10", "program": "dft", "energy_above_hull_meV_per_atom": 0, "magnetic_order": "ferromagnetic", "kind_of_order_is_decided_in_this_method": false}, "notes_on_the_results": {"notes": ["Relaxing moves the nearest atoms: 3 Yb by 0.11 Å outwards; 3 O by 0.12 Å inwards.", "The crystal's gap in r²SCAN+rVV10 is 0.60 eV, and the vacancy leaves 1.0 electrons in the conduction band or near it. In so small a cell, the vacancy's energy can lie 0.5 eV from a lone one's.", "A learned potential (PET-OMat) gave DFT its first guess, and found no other low minimum by pushing the atoms around this vacancy.", "The remaining notes are on the crystal's structure and ground state.", "Only estimates put some other structures of this formula higher, so one may still be lower. They rest partly on a stored DFT result in the DFT code's r²SCAN, shifted by a fit to the scale of the DFT code's r²SCAN+rVV10, and partly on a structure that a learned potential relaxed, and DFT didn't.", "The magnetic order is undecided, since the lowest states are too close to rank with confidence.", "The gap depends on the order: in r²SCAN+rVV10 and on the same k-points, another state, with opposed spins and no net moment, has a gap that is 0.08 eV wider."]}, "run_times": {"this_property": ["The learned potential PET-OMat, relaxations of a supercell with a vacancy (71 atoms, 1 defect position): 29 s on 16 vCPUs (AMD EPYC).", "r²SCAN+rVV10 relaxation in a fixed cell, 2 runs (8 k-points, spin-polarised, 4 steps): 48 s (71 atoms) and 70 s (72 atoms) on 16 vCPUs (AMD EPYC).", "r²SCAN+rVV10 single point, 3 runs (71 atoms, spin-polarised): from 51 s (8 k-points) to 1.9 min (36 k-points) on 16 vCPUs (AMD EPYC), summing to 3.7 min.", "r²SCAN+rVV10 single point, 2 runs (6 atoms, spin-polarised): 5 s (96 k-points) and 12 s (432 k-points) on 4 vCPUs (AMD EPYC).", "Together these used 1.7 vCPU-hours.", "Its runs, timed or not, include those on the perfect crystal, but not any shared ones behind its element's energy."]}}